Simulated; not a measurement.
{"formula": "FeZr(PO4)3", "space_group": "Pna2_1", "property": "relaxed structure and formation energy", "method": {"name": "r²SCAN+U (U = 2.5 eV on Fe)", "program": "dft", "known_error": "On oxides and halides with a U in our tests, it missed measured formation enthalpies by 0.03 eV per atom and volumes by 1% on average. Its competing phases and elements may have used any of our builds. Put on one zero, their energies agreed within 0.13 meV per atom in nine of ten, but about one magnetic run in fifty ended in another state."}, "notes": ["A learned potential took the relaxation's first steps, and DFT finished it. No distortion of lower symmetry was looked for, except any that an order of spins or orbitals brings, so the crystal may be unstable against one.", "The hull is built from a list of measured and predicted phases of these elements, in the same method. Most of those were relaxed by a learned potential and then loosely by DFT, which in a few left the potential's cell as it was.", "The energies of the metals with a U, and of O₂, F₂ and Cl₂, each have a shift that is fitted to measured formation enthalpies.", "A label such as P1 counts that element's sites, in the structure's order.", "Its gap is called direct or indirect in the zone of the magnetic cell, which is twice as large as the crystal's primitive cell and folds its bands.", "In our tests on oxides, the gap in r²SCAN with a U missed measured ones by 0.5 eV on average, and was about as often too wide as too narrow.", "r²SCAN+U can choose the wrong magnetic order, or give one to a crystal that really has none."], "caution": "Some of these results are doubtful; see the notes after them.", "values": {"formation_energy_eV_per_atom": -2.379, "energy_above_hull_meV_per_atom": 140, "band_gap_eV": 0.15, "gap_is_direct": false, "least_direct_gap_eV": 0.19, "density_g_per_cm3": 2.96, "volume_Å3_per_atom": 14.27, "magnetic_order": "antiferromagnetic", "kind_of_order_is_decided_in_this_method": true, "net_moment_μB_per_formula_unit": 0.0, "dimensions_of_bonding": 3, "is_polar": true, "nearest_neighbours_Å": {"P–O": 1.52, "Fe–O": 1.94, "Zr–O": 2.03}, "neighbours": {"Fe": "6 O at 1.94 to 2.02 Å [FeO₆ octahedron, angles 83 to 95°]", "Zr": "6 O at 2.03 to 2.10 Å [ZrO₆ octahedron, angles 85 to 96°]", "P1, P2 and P3": "4 O at 1.52 to 1.54 Å", "O1, O3, O6, O7, O10 and O11": "1 P at 1.52 to 1.54 Å and 1 Fe at 1.94 to 2.02 Å (P–O–Fe 142 to 171°)", "O2, O4, O5, O8, O9 and O12": "1 P at 1.52 to 1.54 Å and 1 Zr at 2.03 to 2.10 Å (P–O–Zr 148 to 173°)"}, "lowest_mixture_of_other_formulas": [{"formula": "ZrP2O7", "space_group": "P2_1/c", "share_of_atoms": 0.588, "formation_energy_eV_per_atom": -2.963, "structure_is_by_analogy": true}, {"formula": "FePO4", "space_group": "P-1", "share_of_atoms": 0.353, "formation_energy_eV_per_atom": -2.197, "structure_is_from": "the Materials Project"}, {"formula": "O2", "share_of_atoms": 0.059}], "energy_above_that_mixture_meV_per_atom": 140}, "structure": {"cell": {"a": 8.897, "b": 8.84, "c": 12.336}, "sites": [["Fe", "4a", 0.0418, 0.0019, 0.005], ["Zr", "4a", 0.0354, 0.5, 0.2614], ["P", "4a", 0.0982, 0.1259, 0.7377], ["P", "4a", 0.1219, 0.6514, 0.5252], ["P", "4a", 0.2455, 0.2173, 0.392], ["O", "4a", 0.0054, 0.9468, 0.1551], ["O", "4a", 0.0213, 0.5893, 0.6152], ["O", "4a", 0.0616, 0.0635, 0.8508], ["O", "4a", 0.0762, 0.581, 0.4176], ["O", "4a", 0.0755, 0.2981, 0.739], ["O", "4a", 0.1002, 0.8231, 0.5108], ["O", "4a", 0.1347, 0.1269, 0.4606], ["O", "4a", 0.1495, 0.6109, 0.8315], ["O", "4a", 0.1585, 0.3127, 0.3103], ["O", "4a", 0.1623, 0.8138, 0.971], ["O", "4a", 0.2139, 0.1224, 0.0507], ["O", "4a", 0.2366, 0.5921, 0.2123]], "relaxed_in": "r²SCAN+U (U = 2.5 eV on Fe)", "before_relaxation": {"source": "a calculated one from the Alexandria database", "space_group": "Pna2_1", "cell": {"a": 8.99, "b": 8.954, "c": 12.555}, "sites": [["Fe", "4a", 0.0337, 0.0013, 0], ["Zr", "4a", 0.0326, 0.5004, 0.2645], ["P", "4a", 0.0972, 0.1261, 0.7377], ["P", "4a", 0.1194, 0.6501, 0.5251], ["P", "4a", 0.248, 0.2192, 0.3927], ["O", "4a", 0.0018, 0.9404, 0.1507], ["O", "4a", 0.0275, 0.5806, 0.6166], ["O", "4a", 0.0503, 0.0627, 0.8465], ["O", "4a", 0.0653, 0.5833, 0.4191], ["O", "4a", 0.0779, 0.2979, 0.7389], ["O", "4a", 0.0963, 0.8201, 0.5223], ["O", "4a", 0.1431, 0.1246, 0.4612], ["O", "4a", 0.1499, 0.615, 0.8284], ["O", "4a", 0.1568, 0.3135, 0.3132], ["O", "4a", 0.1586, 0.8192, 0.9665], ["O", "4a", 0.215, 0.1154, 0.0407], ["O", "4a", 0.2368, 0.5904, 0.2183]]}}, "notes_on_the_results": {"notes": ["Through its 6 O, Fe shares corners with 6 P. Through its 6 O, Zr shares corners with 6 P. Through its 4 O, each P shares corners with 2 Fe and 2 Zr.", "The formation energy is relative to Fe's fitted energy, ω-Zr (not its usual form), black P (measured enthalpies usually start from red P or else from white P, which lies higher) and O₂'s fitted energy.", "The FePO₄ in the mixture lies 17 meV per atom below a measured form, which is in space group P3_121 (COD 1518115).", "No other structure of this formula was found to lie lower.", "In its magnetic order, a distortion shifts atoms by up to 0.02 Å, which is averaged out in the structure that is given.", "Occupations of the d shells' natural orbitals, out of 1 for each spin, with U = 2.5 eV on Fe: Fe, majority 0.99 × 4, 0.98 and minority 0.20, 0.19, 0.11, 0.10, 0.09.", "The electrons with a U may settle in several states, and this is the lowest that a search found in this cell."]}, "run_times": {"relaxation_and_ground_state": ["The learned potential PET-OMat, first guess at the structure, which DFT may not use (68 atoms): 21 s on 4 vCPUs (AMD EPYC).", "r²SCAN+U single point, 27 runs: from 33 s (68 atoms, 32 k-points, spin-polarised, light settings) to 15 min (136 atoms, 64 k-points, spin-polarised) on 16 vCPUs, summing to 88 min.", "r²SCAN+U search for the lowest filling of the orbitals (68 atoms, 4 k-points, spin-polarised, light settings): 7.7 min on 4 vCPUs (Intel Xeon).", "r²SCAN+U search for the lowest filling of the orbitals (136 atoms, 2 k-points, spin-polarised, light settings): 2.0 min on 16 vCPUs (Intel Xeon).", "r²SCAN+U relaxation, 6 runs (spin-polarised): from 3.4 min (68 atoms, 36 k-points, 9 steps) to 17 min (136 atoms, 3×3×3 k-mesh, 18 steps) on 16 vCPUs, summing to 41 min.", "r²SCAN+U single point with band energies, 2 runs (136 atoms, 64 k-points, spin-polarised): 10 min (bands at 56 k-points) and 15 min (bands at 38 k-points) on 16 vCPUs.", "Together these used 42 vCPU-hours."]}}